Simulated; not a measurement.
{"formula": "CaLaSeS", "space_group": "R3m", "property": "plasma frequency and Fermi velocity", "method": {"name": "r²SCAN+rVV10", "program": "The DFT code and BoltzTraP2 26.3.1", "known_error": "In our tests on 28 metals, its plasma frequencies missed the measured ones by 13% in the median and were mostly too high, most of all in the magnets Fe and FeSn, at 1.7 and 2.6 times the measured."}, "notes": ["BoltzTraP2 interpolated the bands from 213 irreducible k-points. The sums over the Fermi surface are at 300 K, without spin–orbit coupling. The plasma frequency is Drude's, unscreened. All electrons are taken to have one mean free path λ, which isn't calculated. Correlations that make electrons heavier are left out."], "values": {"plasma_frequency_eV": 3.77, "rms_fermi_velocity_1e5_m_per_s": 5.79, "resistivity_times_mean_free_path_1e-16_ohm_m2": 20.8, "lowest_plasma_frequency_eV": 3.29, "highest_plasma_frequency_eV": 4.0, "resistivity_times_mean_free_path_along_best_axis_1e-16_ohm_m2": 18.9, "resistivity_times_mean_free_path_along_worst_axis_1e-16_ohm_m2": 25.9}, "structure": {"cell": {"a": 4.128, "c": 20.652}, "sites": [["Ca", "3a", 0, 0, 0], ["La", "3a", 0, 0, 0.4927], ["Se", "3a", 0, 0, 0.2504], ["S", "3a", 0, 0, 0.742]], "relaxed_in": "r²SCAN+rVV10", "starting_structure": "a calculated one from the Alexandria database"}, "ground_state": {"method": "r²SCAN+rVV10", "program": "dft", "energy_above_hull_meV_per_atom": 71, "magnetic_order": "none"}, "notes_on_the_results": {"notes": ["The plasma frequency is 4.00 eV in the ab plane and 3.29 along c, with a root mean square of 3.77. On their own k-mesh, these sums have 0.41 states per eV and atom at the Fermi level.", "The resistivity times λ is 18.9 × 10⁻¹⁶ Ω m² in the ab plane and 25.9 along c, with a harmonic mean of 20.8."]}, "run_times": {"this_property": ["r²SCAN+rVV10 single point with band energies, 3 runs (4 atoms, 500 k-points): from 17 s (bands at 213 k-points) to 29 s (bands at 320 k-points) on 4 vCPUs (AMD EPYC), summing to 64 s.", "BoltzTraP2, band interpolation and Boltzmann transport, 2 runs (4 atoms, 2 bands): 4 s (98 irreducible k-points) and 4 s (213 irreducible k-points) on 4 vCPUs (AMD EPYC).", "Together these used 4.8 vCPU-minutes."]}}